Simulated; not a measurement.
{"formula": "(NH4)2(N2H6)(SO4)2", "space_group": "P-1", "property": "spin–orbit splittings at the band edges", "method": {"name": "r²SCAN with spin–orbit coupling", "program": "dft", "known_error": "In our tests on 11 semiconductors with no atom heavier than tellurium, r²SCAN's split-off energies were typically 5% under the measured ones (in Carrier and Wei, arXiv:cond-mat/0403409), while its gaps are usually too narrow, and its spin splittings have had only one test against measurement (Sakano et al., arXiv:1205.3005)."}, "notes": ["The bands, and so the gap, were made self-consistent with spin–orbit coupling, with no atom moved.", "The crystal has an inversion, which with time reversal keeps every level twofold, so no band's spins are split.", "Coordinates of k are in the reciprocal axes of the conventional cell.", "The remaining notes are on the crystal's structure and ground state.", "In a crystal of molecules, the gap in r²SCAN+rVV10 was typically 35 to 45% narrower than by G₀W₀ in our tests."], "values": {"r²SCAN_gap_without_the_coupling_eV": 6.15, "r²SCAN_gap_with_the_coupling_eV": 6.15, "valence_top_at": "near k = (0.46, 0.46, 0)", "conduction_bottom_at": "Γ", "valence_spin_splitting_meV": 0, "valence_spin_splitting_coefficient_α_eV_Å": 0, "conduction_spin_splitting_meV": 0, "conduction_spin_splitting_coefficient_α_eV_Å": 0}, "structure": {"cell": {"a": 5.569, "b": 5.554, "c": 8.439, "alpha": 71.4, "beta": 73, "gamma": 65.05}, "sites": [["N", "2i", 0.0659, 0.3645, 0.4867], ["N", "2i", 0.1866, 0.7149, 0.9132], ["H", "2i", 0.0054, 0.7404, 0.8879], ["H", "2i", 0.0801, 0.7176, 0.5019], ["H", "2i", 0.1837, 0.3662, 0.3667], ["H", "2i", 0.1829, 0.2522, 0.5808], ["H", "2i", 0.1805, 0.6799, 0.0407], ["H", "2i", 0.2262, 0.8924, 0.8559], ["H", "2i", 0.3434, 0.5564, 0.8662], ["S", "2i", 0.4154, 0.8762, 0.2749], ["O", "2i", 0.2953, 0.1676, 0.1907], ["O", "2i", 0.2852, 0.2063, 0.7641], ["O", "2i", 0.3227, 0.8382, 0.4621], ["O", "2i", 0.3372, 0.7035, 0.2128]], "relaxed_in": "r²SCAN+rVV10", "starting_structure": "a calculated one from the Materials Project"}, "ground_state": {"method": "r²SCAN+rVV10", "program": "dft", "energy_above_hull_meV_per_atom": 45, "magnetic_order": "none"}, "notes_on_the_results": {"notes": ["Without the coupling, neither edge is a threefold level that lies clear of the other bands, so no split-off energy is given."]}, "run_times": {"this_property": ["r²SCAN single point (28 atoms, 48 k-points): 9 s on 4 vCPUs (Intel Xeon).", "r²SCAN single point (28 atoms, 210 k-points): 15 s on 16 vCPUs (Intel Xeon).", "r²SCAN single point with band energies, 2 runs (28 atoms, 48 k-points): 7 s (bands at 14 k-points) and 12 s (bands at 133 k-points) on 16 vCPUs (Intel Xeon).", "r²SCAN+SOC single point with band energies (28 atoms, 48 k-points, with a search for the band edges over many further k-points): 13 s on 16 vCPUs (Intel Xeon).", "Together these used 13 vCPU-minutes."]}}